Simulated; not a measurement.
{"series": "Ions by the loss of F from GeMe₄₋ₙFₙ, in the gas", "what_changes": "the number of Me ligands that F replaces, n", "about": "These values are gathered from the members' own records, and the series may have further members that aren't given here. A pair of members is compared in the methods that have both. The methods disagree on it if two put it in opposite orders, each by more than any stated margin, and it's otherwise too close to tell if one is within that margin. Signs are counted likewise. A percentage is null where the mean size is within the margin. Agreement between methods doesn't show that they're right.", "quantities": [{"quantity": "the threshold at 0 K of dissociative attachment, with the electron on what is lost, in eV", "methods_and_checks": ["A threshold is the least energy that an electron has to bring for the parts at rest, with no barrier or resonance calculated, and a negative one means that the step gives out energy. Single points in PySCF, in a triple-zeta basis with diffuse functions (quadruple zeta for CCSD(T)), on ωB97X-D3(BJ) structures, with a shared spin–orbit shift and, unless the value is vertical, zero-point energy. A member may never have been made. Each ion has the lowest form that any start reached. Other isomers weren't searched for, and may lie lower. Thresholds of attachment aren't checked against measurements."], "members": [{"member": "e⁻ + GeMe3F → GeMe3 + F⁻", "ωB97M-V": 2.43, "PBE0-D3(BJ)": 2.38, "r²SCAN-D4": 2.41, "B2GP-PLYP-D3(BJ)": 2.41, "CCSD(T)": 2.49}, {"member": "e⁻ + GeMe2F2 → GeMe2F + F⁻", "ωB97M-V": 2.37, "PBE0-D3(BJ)": 2.34, "r²SCAN-D4": 2.36, "B2GP-PLYP-D3(BJ)": 2.37, "CCSD(T)": 2.47}, {"member": "e⁻ + GeMeF3 → GeMeF2 + F⁻", "ωB97M-V": 2.14, "PBE0-D3(BJ)": 2.13, "r²SCAN-D4": 2.14, "B2GP-PLYP-D3(BJ)": 2.17, "CCSD(T)": 2.31}, {"member": "e⁻ + GeF4 → GeF3 + F⁻", "ωB97M-V": 1.86, "PBE0-D3(BJ)": 1.86, "r²SCAN-D4": 1.88, "B2GP-PLYP-D3(BJ)": 1.93, "CCSD(T)": 2.09}], "agreement": {"margin": 0.05, "all methods": {"on_each_member's_sign": {"agree": 4, "disagree": 0}, "on_each_pair's_order": {"agree": 5, "disagree": 0, "too_close_to_tell": 1}}, "PBE0-D3(BJ) against ωB97M-V": {"on_each_member's_sign": {"agree": 4, "disagree": 0}, "on_each_pair's_order": {"agree": 5, "disagree": 0, "too_close_to_tell": 1}, "mean_difference": -0.0225, "mean_absolute_difference_as_percent_of_the_mean_size": 1.0, "mean_absolute_difference_in_changes_between_members_as_percent_of_their_mean_size": 8.8}, "r²SCAN-D4 against ωB97M-V": {"on_each_member's_sign": {"agree": 4, "disagree": 0}, "on_each_pair's_order": {"agree": 5, "disagree": 0, "too_close_to_tell": 1}, "mean_difference": -0.0025, "mean_absolute_difference_as_percent_of_the_mean_size": 0.6, "mean_absolute_difference_in_changes_between_members_as_percent_of_their_mean_size": 6.7}, "B2GP-PLYP-D3(BJ) against ωB97M-V": {"on_each_member's_sign": {"agree": 4, "disagree": 0}, "on_each_pair's_order": {"agree": 5, "disagree": 0, "too_close_to_tell": 1}, "mean_difference": 0.02, "mean_absolute_difference_as_percent_of_the_mean_size": 1.4, "mean_absolute_difference_in_changes_between_members_as_percent_of_their_mean_size": 15.5}, "CCSD(T) against ωB97M-V": {"on_each_member's_sign": {"agree": 4, "disagree": 0}, "on_each_pair's_order": {"agree": 5, "disagree": 0, "too_close_to_tell": 1}, "mean_difference": 0.14, "mean_absolute_difference_as_percent_of_the_mean_size": 6.4, "mean_absolute_difference_in_changes_between_members_as_percent_of_their_mean_size": 29.9}}}, {"quantity": "the threshold at 0 K of dissociative ionisation, in eV", "methods_and_checks": ["A threshold is the least energy that an electron has to bring for the parts at rest, with no barrier or resonance calculated, and a negative one means that the step gives out energy. Single points in PySCF, in a triple-zeta basis with diffuse functions (quadruple zeta for CCSD(T)), on ωB97X-D3(BJ) structures, with a shared spin–orbit shift and, unless the value is vertical, zero-point energy. A member may never have been made. Each ion has the lowest form that any start reached. Other isomers weren't searched for, and may lie lower. The check that follows covers only the members that are marked as within it. On 16 measured thresholds of dissociative ionisation (of halomethanes, three hydrides and three carbonyls), ωB97M-V is off by a mean of 0.25 eV (2.1%), which passes the limit of 3% that was set beforehand, as do its trends."], "members": [{"member": "e⁻ + GeMe3F → GeMe3⁺ + F + 2 e⁻", "ωB97M-V": 12.0, "PBE0-D3(BJ)": 11.87, "r²SCAN-D4": 12.06, "B2GP-PLYP-D3(BJ)": 12.01, "CCSD(T)": 12.16}, {"member": "e⁻ + GeMe2F2 → GeMe2F⁺ + F + 2 e⁻", "ωB97M-V": 12.69, "PBE0-D3(BJ)": 12.58, "r²SCAN-D4": 12.75, "B2GP-PLYP-D3(BJ)": 12.72, "CCSD(T)": 12.86}, {"member": "e⁻ + GeMeF3 → GeMeF2⁺ + F + 2 e⁻", "ωB97M-V": 13.72, "PBE0-D3(BJ)": 13.63, "r²SCAN-D4": 13.78, "B2GP-PLYP-D3(BJ)": 13.76, "CCSD(T)": 13.88}, {"member": "e⁻ + GeF4 → GeF3⁺ + F + 2 e⁻", "ωB97M-V": 15.32, "PBE0-D3(BJ)": 15.23, "r²SCAN-D4": 15.37, "B2GP-PLYP-D3(BJ)": 15.36, "CCSD(T)": 15.46}], "agreement": {"margin": 0.05, "all methods": {"on_each_member's_sign": {"agree": 4, "disagree": 0}, "on_each_pair's_order": {"agree": 6, "disagree": 0}}, "PBE0-D3(BJ) against ωB97M-V": {"on_each_member's_sign": {"agree": 4, "disagree": 0}, "on_each_pair's_order": {"agree": 6, "disagree": 0}, "mean_difference": -0.105, "mean_absolute_difference_as_percent_of_the_mean_size": 0.8, "mean_absolute_difference_in_changes_between_members_as_percent_of_their_mean_size": 1.3}, "r²SCAN-D4 against ωB97M-V": {"on_each_member's_sign": {"agree": 4, "disagree": 0}, "on_each_pair's_order": {"agree": 6, "disagree": 0}, "mean_difference": 0.0575, "mean_absolute_difference_as_percent_of_the_mean_size": 0.4, "mean_absolute_difference_in_changes_between_members_as_percent_of_their_mean_size": 0.3}, "B2GP-PLYP-D3(BJ) against ωB97M-V": {"on_each_member's_sign": {"agree": 4, "disagree": 0}, "on_each_pair's_order": {"agree": 6, "disagree": 0}, "mean_difference": 0.03, "mean_absolute_difference_as_percent_of_the_mean_size": 0.2, "mean_absolute_difference_in_changes_between_members_as_percent_of_their_mean_size": 0.9}, "CCSD(T) against ωB97M-V": {"on_each_member's_sign": {"agree": 4, "disagree": 0}, "on_each_pair's_order": {"agree": 6, "disagree": 0}, "mean_difference": 0.158, "mean_absolute_difference_as_percent_of_the_mean_size": 1.2, "mean_absolute_difference_in_changes_between_members_as_percent_of_their_mean_size": 0.8}}}, {"quantity": "the threshold at 0 K of dissociative attachment, with the electron on what remains, in eV", "methods_and_checks": ["A threshold is the least energy that an electron has to bring for the parts at rest, with no barrier or resonance calculated, and a negative one means that the step gives out energy. Single points in PySCF, in a triple-zeta basis with diffuse functions (quadruple zeta for CCSD(T)), on ωB97X-D3(BJ) structures, with a shared spin–orbit shift and, unless the value is vertical, zero-point energy. A member may never have been made. Each ion has the lowest form that any start reached. Other isomers weren't searched for, and may lie lower. Thresholds of attachment aren't checked against measurements."], "members": [{"member": "e⁻ + GeMe3F → GeMe3⁻ + F", "ωB97M-V": 4.54, "PBE0-D3(BJ)": 4.5, "r²SCAN-D4": 4.56, "B2GP-PLYP-D3(BJ)": 4.6, "CCSD(T)": 4.57}, {"member": "e⁻ + GeMe2F2 → GeMe2F⁻ + F", "ωB97M-V": 3.93, "PBE0-D3(BJ)": 3.92, "r²SCAN-D4": 4.01, "B2GP-PLYP-D3(BJ)": 4.03, "CCSD(T)": 4.03}, {"member": "e⁻ + GeMeF3 → GeMeF2⁻ + F", "ωB97M-V": 2.95, "PBE0-D3(BJ)": 2.97, "r²SCAN-D4": 3.07, "B2GP-PLYP-D3(BJ)": 3.08, "CCSD(T)": 3.14}, {"member": "e⁻ + GeF4 → GeF3⁻ + F", "ωB97M-V": 1.39, "PBE0-D3(BJ)": 1.42, "r²SCAN-D4": 1.55, "B2GP-PLYP-D3(BJ)": 1.54, "CCSD(T)": 1.66}], "agreement": {"margin": 0.05, "all methods": {"on_each_member's_sign": {"agree": 4, "disagree": 0}, "on_each_pair's_order": {"agree": 6, "disagree": 0}}, "PBE0-D3(BJ) against ωB97M-V": {"on_each_member's_sign": {"agree": 4, "disagree": 0}, "on_each_pair's_order": {"agree": 6, "disagree": 0}, "mean_difference": 0.0, "mean_absolute_difference_as_percent_of_the_mean_size": 0.8, "mean_absolute_difference_in_changes_between_members_as_percent_of_their_mean_size": 2.3}, "r²SCAN-D4 against ωB97M-V": {"on_each_member's_sign": {"agree": 4, "disagree": 0}, "on_each_pair's_order": {"agree": 6, "disagree": 0}, "mean_difference": 0.095, "mean_absolute_difference_as_percent_of_the_mean_size": 3.0, "mean_absolute_difference_in_changes_between_members_as_percent_of_their_mean_size": 4.4}, "B2GP-PLYP-D3(BJ) against ωB97M-V": {"on_each_member's_sign": {"agree": 4, "disagree": 0}, "on_each_pair's_order": {"agree": 6, "disagree": 0}, "mean_difference": 0.11, "mean_absolute_difference_as_percent_of_the_mean_size": 3.4, "mean_absolute_difference_in_changes_between_members_as_percent_of_their_mean_size": 2.9}, "CCSD(T) against ωB97M-V": {"on_each_member's_sign": {"agree": 4, "disagree": 0}, "on_each_pair's_order": {"agree": 6, "disagree": 0}, "mean_difference": 0.148, "mean_absolute_difference_as_percent_of_the_mean_size": 4.6, "mean_absolute_difference_in_changes_between_members_as_percent_of_their_mean_size": 7.8}}}]}